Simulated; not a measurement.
{"step": "HfCp2(NH)Cl* → HfCp2(NH)* + Cl*", "abbreviations": {"Cp": "cyclopentadienyl, C5H5"}, "face": "HfN(100)", "about": "Part of a network of reactions for the thermal atomic layer deposition of HfN on itself. The slab was cut from the crystal at rev-vdW-DF2's lattice (a = 4.529 Å), and is 6.9 Å thick, with its lowest 50% of atoms held and Hf and N outermost. In rev-vdW-DF2 it had the lowest surface energy of 6 endings with the film's own formula, of 6 low-index faces that aren't polar, each in its smallest cell. In rev-vdW-DF2's tests of this slab with Cl, CO and an adatom, a finer k-mesh than the energies' moved an energy of adsorption by up to 0.02 eV (1.1%), a wider cell (where the site was the same) by 0.01 eV (0.6%), and more held layers by 0.07 eV (3.0%), where the percentages are of those energies' mean size. Its low work function can bring the program's warning of density in the vacuum, but 7.5 Å more vacuum moved the energies of NH₃, NH₂ and Br by at most 0.001 eV (0.1% of their binding). Vibrations are taken on a rigid slab, so by the reduced mass the stretch of a bond to one of its N, other than H's, can be a quarter or more too low.", "method": "Plane-wave PAW DFT in our DFT code. rev-vdW-DF2 made the structures and vibrations, from starts that learned potentials proposed, and r²SCAN+rVV10, optB88-vdW and RPBE are single points on those structures. optB88-vdW is close kin to rev-vdW-DF2, so their agreement shows little, and RPBE has no dispersion, so it binds large fragments too weakly. A star marks what is adsorbed. Each fragment is alone in its cell on a clean face, where a film that grows is crowded and rough. Energies are electronic, with no zero-point energy unless they say so. The slab is Hf60N60, with its lowest 60 atoms held, in a cell of 1.54 nm² by 27.5 Å, with a dipole correction. Its k-mesh is 2×2 shifted for structures and 3×3 shifted for energies, which are extrapolated from a Gaussian smearing of 0.2 eV. Each energy had a search for lower electronic states. rev-vdW-DF2's also tested for a magnet, and the other methods have spin only where it found one. Wavenumbers are with the slab held still, so by the reduced mass the stretch of a bond to one of its atoms is too low, by up to about half where that atom is much the lighter. Reactants and products are each at their lowest found, and apart, from runs that aren't among those timed here. Atoms count as bonded within 1.22 times the sum of their covalent radii plus 0.1 Å, and hollows of different stacking aren't told apart.", "search": "The learned potential PET-MAD began 18 scans and 40 guesses with the bonds half made, and refined the lowest, which it also tried at 24 other places. Another learned potential climbed from 32 copies of the lowest tops. A second search began from a low pose of HfCp2(NH)Cl* that DFT had relaxed. DFT tried 5 of the lowest paths, and a lower one may exist. Moves between sites and conformers are taken to be faster than the step. One calculator jumped between all these structures, which is the likely cause of any warning on its trajectory's energy.", "known_errors": ["Against 15 barriers of small molecules on Ru, Rh, Ir and NiAl, derived from measurements (three are those of functionals that match molecular beams, one of them RPBE), the mean absolute error was 0.41 eV (46% of the mean size) in rev-vdW-DF2, 0.50 (55%) in r²SCAN+rVV10, 0.35 (39%) in optB88-vdW and 0.16 (18%) in RPBE. On average rev-vdW-DF2 put the 7 from the gas 0.56 eV (77%) too low, the 5 splittings on the surface 0.29 eV (31%) too low and the 3 recombinations 0.28 eV (22%) too high. In rev-vdW-DF2, 29 differences between them of over 0.2 eV (0.87 on average) were 58% off, and 86% had the right sign. So rev-vdW-DF2 missed our pass mark (0.2 eV and 25%, with differences under 50% off and 85% right in sign). RPBE met it. Trends between faces are barely tested. No measured case had a halogen, a precursor or a large ligand, or was on Mo or a silicide.", "In all 26 whole reactions that were checked against tabulated enthalpies (of metal halides, carbonyls and RuO₄), all four methods put the way from the gaseous precursor to the film too far uphill, by a mean 1.6 to 1.9 eV a molecule (47% to 57% of the mean size). Their spread doesn't show this error, and how it's shared among the steps is unknown.", "A random 162 steps were searched again on PET-MAD alone, about three times as hard and from another seed. In rev-vdW-DF2 its top was over 0.1 eV lower (about 14% of a typical barrier) in 24, and that much higher in 11. Only 10 of the lower ones were converged saddles that lead to the products, and those were at most 0.5 eV lower.", "As a test of the program alone, VASP made r²SCAN+rVV10 single points on the same structures for 1099 steps of smaller fragments without spin. Its barriers differed from our DFT code's by a mean 0.004 eV (0.6% of their mean size), and by at most 0.03."], "outcome": "The top is a saddle that was converged on DFT's forces, with a negative curvature along its mode. DFT relaxations from its two sides gave the structures before and after it. Those could stop at 0.05 eV/Å, so either may be a shelf and no true minimum.", "top_above_the_reactants_eV": {"rev-vdW-DF2": 0.12, "r²SCAN+rVV10": 0.13, "optB88-vdW": 0.12, "RPBE": 0.11, "range": "0.02 eV, 17% of their mean size (0.01 eV without RPBE)"}, "reaction_energy_eV": {"r²SCAN+rVV10": -0.6, "optB88-vdW": -0.47, "signs": "agree"}, "rates": {"about": "By transition-state theory, at kT/h over the highest in free energy of the top and the two sides, with no tunnelling, diffusion or count of equivalent paths. Where two fragments meet, a constant is per site, and is to be multiplied by both coverages. The adsorbate's atoms vibrate harmonically on a rigid slab, with imaginary modes and those under 50 cm⁻¹ raised to that, which understates the entropy of what is loosely bound.", "°C": [200, 300, 400], "forward": {"rev-vdW-DF2_zero_point_change_to_the_top_eV": -0.01, "rev-vdW-DF2_prefactor_over_the_top_at_300_°C_per_s": "2.3e+12", "log10_rate_constant_per_s": {"rev-vdW-DF2": [11.1, 11.3, 11.5], "r²SCAN+rVV10": [11.0, 11.3, 11.4], "optB88-vdW": [11.2, 11.4, 11.5], "RPBE": [11.2, 11.4, 11.6], "range": [0.2, 0.1, 0.2], "range_without_RPBE": [0.2, 0.1, 0.1]}}, "backward": {"rev-vdW-DF2_zero_point_change_to_the_top_eV": 0.08, "rev-vdW-DF2_prefactor_over_the_top_at_300_°C_per_s": "2.0e+12", "log10_rate_constant_per_s": {"rev-vdW-DF2": [5.2, 6.4, 7.3], "r²SCAN+rVV10": [3.6, 5.1, 6.2], "optB88-vdW": [5.1, 6.4, 7.3], "RPBE": [5.3, 6.5, 7.4], "range": [1.7, 1.4, 1.2], "range_without_RPBE": [1.6, 1.3, 1.1]}}}, "in_rev-vdW-DF2": {"apart": {"HfCp2(NH)Cl*": "Hf to 4 Hf and 1 N; C to 1 Hf (×2); Cl to 1 Hf; N to 1 Hf", "HfCp2(NH)*": "Hf to 4 Hf and 1 N; C to 1 Hf (×3); N to 1 Hf", "Cl*": "Cl to 1 Hf"}, "along_the_path": {"before": {"eV_against_the_top_on_the_structures_mesh": -0.12, "parting_Hf1–Cl22_Å": 2.84, "bonded": "Hf to 4 Hf and 1 N; C to 1 Hf (×2); Cl to 1 Hf; N to 1 Hf"}, "top": {"eV_against_the_top_on_the_structures_mesh": 0.0, "parting_Hf1–Cl22_Å": 3.55, "bonded": "Hf to 4 Hf and 1 N; C to 1 Hf (×2); H to 1 Hf; Cl to 2 Hf; N to 1 Hf"}, "after": {"eV_against_the_top_on_the_structures_mesh": -0.18, "parting_Hf1–Cl22_Å": 5.1, "bonded": "Hf to 4 Hf and 1 N; C to 1 Hf (×2); H to 1 Hf; Cl to 1 Hf; N to 1 Hf"}}, "at_the_top": {"bonds_to_the_slab_Å": {"Hf1–N(s)": [2.22], "Hf1–Hf(s)": [3.11, 3.28, 3.37, 3.41], "C8–Hf(s)": [2.75], "H9–Hf(s)": [2.33], "C14–Hf(s)": [2.64], "Cl22–Hf(s)": [2.66, 3.06], "N23–Hf(s)": [2.08]}, "own_bonds_Å": {"Hf1–C2": 2.59, "Hf1–C4": 2.59, "C2–C4": 1.43, "Hf1–C6": 2.54, "C4–C6": 1.4, "Hf1–C8": 2.46, "C6–C8": 1.44, "Hf1–C10": 2.52, "C2–C10": 1.41, "C8–C10": 1.43, "Hf1–C12": 2.41, "C12–C14": 1.45, "C14–C16": 1.43, "C16–C18": 1.41, "C12–C20": 1.42, "C18–C20": 1.4, "Hf1–N23": 2.0}, "bader_charge_e": -1.19, "bader_charges_e": {"Hf1": 1.93, "C2": -0.13, "C4": -0.13, "C6": -0.15, "C8": -0.32, "C10": -0.12, "C12": -0.27, "C14": -0.29, "C16": -0.1, "C18": -0.04, "C20": -0.04, "Cl22": -0.76, "N23": -1.4}, "work_function_eV": {"clean": 2.87, "with_it": 3.11}, "d_band_centre_of_the_bonded_atoms_when_clean_eV": 1.44, "largest_move_of_a_slab_atom_Å": 0.22, "wavenumbers_cm-1": "19i 59 66 70 88 96 110 118 120 127 137 159 178 206 227 233 268 272 284 456 525 588 593 595 603 609 679 695 711 725 756 763 781 815 817 828 844 847 872 890 910 962 974 980 1002 1020 1044 1050 1055 1100 1112 1207 1227 1306 1327 1334 1364 1405 1411 1420 1433 2936 3015 3030 3089 3107 3124 3129 3137 3146 3152 3428", "structure_Å": "Hf1 0.00 0.00 2.34; C2 -0.99 0.77 4.60; H3 -0.32 1.00 5.43; C4 -1.57 -0.51 4.33; H5 -1.43 -1.42 4.91; C6 -2.37 -0.40 3.18; H7 -2.95 -1.20 2.72; C8 -2.24 0.94 2.68; H9 -2.97 1.44 2.01; C10 -1.41 1.66 3.60; H11 -1.14 2.71 3.51; C12 1.52 -1.27 3.71; H13 0.72 -1.85 4.16; C14 2.29 -1.78 2.58; H15 2.07 -2.78 2.18; C16 3.59 -1.19 2.68; H17 4.47 -1.53 2.13; C18 3.59 -0.28 3.75; H19 4.43 0.36 4.03; C20 2.35 -0.34 4.39; H21 2.07 0.22 5.28; Cl22 -0.90 -3.43 2.36; N23 1.13 1.64 2.16; H24 1.37 2.32 2.88; Hf(s) -2.00 0.98 -0.07; Hf(s) 1.18 1.78 0.08; Hf(s) -1.18 -2.20 0.02; Hf(s) 1.99 -1.37 -0.01; N(s) 0.00 -0.19 0.13; Hf(s) -0.40 -5.21 -0.07"}}, "notes": ["Whatever has over nine atoms other than H is in a wider cell than the rest. Each energy is taken against its own cell's clean slab."], "doubts": ["Some of these results are doubtful; see the notes after them."], "notes_on_the_results": {"doubts": ["HfCp2(NH)* has a ring that lies on the slab, and holds its Hf by only one carbon, so it's well on the way to splitting."]}, "run_times": ["a search for a fragment's poses with the learned potential PET-MAD (144 atoms): 1,736 s on 16 vCPUs (Intel Xeon).", "a search for a step's saddles with the learned potential PET-MAD, 2 runs (144 atoms): 1,730 to 1,817 s each on 16 vCPUs (AMD EPYC, Intel Xeon).", "rev-vdW-DF2 search for a saddle and its ends in our DFT code, with the learned potential PET-MAD choosing the steps, 3 runs (144 atoms): 3,269 to 19,819 s each on 16 vCPUs (Intel Xeon).", "rev-vdW-DF2 relaxation of a slab in our DFT code (120 atoms): 125 s on 16 vCPUs (AMD EPYC).", "a run of our DFT code that needed more memory, 2 runs (120 to 144 atoms): 286 to 345 s each on 16 vCPUs (AMD EPYC).", "rev-vdW-DF2 single point on a slab in our DFT code, with a search for lower electronic states, 2 runs (120 to 144 atoms): 593 to 1,102 s each on 32 vCPUs (AMD EPYC, Intel Xeon).", "r²SCAN+rVV10 single point on a slab in our DFT code, with a search for lower electronic states, 2 runs (120 to 144 atoms): 411 to 994 s each on 16 vCPUs (AMD EPYC, Intel Xeon).", "optB88-vdW single point on a slab in our DFT code, with a search for lower electronic states, 2 runs (120 to 144 atoms): 323 to 791 s each on 16 vCPUs (Intel Xeon).", "RPBE single point on a slab in our DFT code, with a search for lower electronic states, 2 runs (120 to 144 atoms): 226 to 387 s each on 16 vCPUs (Intel Xeon).", "rev-vdW-DF2 single point on a slab in our DFT code, with a search for lower electronic states (120 atoms): 122 s on 16 vCPUs (AMD EPYC).", "searches for saddles and their ends with a learned potential, and not DFT (144 atoms): 28 s on one shared H100.", "rev-vdW-DF2 force constants of an adsorbate by finite differences in our DFT code, 4 runs (144 atoms): 1,638 to 6,357 s each on 16 vCPUs (AMD EPYC, Intel Xeon)."]}